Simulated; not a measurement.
{"material": "NaAuGe", "space_group": "Imm2 (44)", "method": "Plane-wave PAW DFT in our DFT code, on a perfect, fully ordered crystal, which may really be disordered, or stable only at another pressure or temperature. The main method, r²SCAN, relaxed it at 0 K within its space group, and searched its primitive cell for a lower electronic or magnetic state. Its Fermi surface is in r²SCAN, PBEsol, LAK (the meta-GGA of Lebeda, Aschebrock and Kümmel), HSE06 and r²SCAN with spin–orbit coupling, all from that structure and any moments, with no further search. Spin–orbit coupling is left out unless it's named. The interpolated bands were cut into sheets at a row of energies, for a thermal mean at 295 K, and Chambers's formula was summed over the electrons' semiclassical orbits on them, without magnetic breakdown. Except in any section on phonons, the scattering isn't calculated. Every state is assumed to have either the same mean free path λ or the same relaxation time, whose size then cancels from the weak-field Hall coefficient.", "definitions": "The Hall tensor R is that of E = (R B) × J, and is negative for electrons. Its mean is a third of its trace. The Hall density is 1/|eR|, from that mean, and counts the carriers only for a single round pocket. ρλ is the resistivity times an equal path, and its mean is that of the mean conductivity. The Hall mobility is the size of the mean R over the mean resistivity, so in an anisotropic metal it mixes directions. It's left out where the anisotropy is extreme, or puts it above the mobility for every choice of axes. The ballistic conductance is per area of the named plane. x lies along a, y in the plane of a and b, and z at right angles to both.", "tests": "Our tests, as shares of a Hall tensor's largest component (or of 0.5e-10 m³/C, if that is more), for assumed scattering: in the main method, finer meshes and sheets moved about 4,000 metals' tensors at 0 K by a median 0.3%, about one in 100 by over 10%, and the worst by 56%. Our own sum over the triangles stands in for the orbits where the usual sheets failed, where ρλ differs over tenfold between directions, or where the tensors at 0 and 295 K lie very far apart. In PBEsol, VASP with BoltzTraP2 repeated 131 cells of up to 8 atoms within a median 2.5% for equal paths and 5% for equal times, though a tenth were over about 20% off, and the worst 73%. The finer settings moved the mean transverse magnetoresistance at 100 T nm by a median 0.3% of itself and up to 20%, where it's over 0.001%. HSE06's k-mesh is twice as coarse as the others', and neither it nor the phonons' meshes were tested.", "lab_check": "Our Hall coefficients missed their lab check, which was fixed beforehand for equal paths. In 15 nonmagnetic compounds at room temperature, two of them silicides and none an aluminide, the main method's differed from the measured ones by a median 59%, with one sign wrong, and 5 of 14 elements' signs were wrong too. For equal times the compounds' differed by 57%, with no sign wrong. With the phonons' own scattering they differed by 39%, with no sign wrong, in the 14 that gave a value. Most of the measurements are of films or were read off figures, and three doubtful ones were left out. Other studies of three of our worst misses, which we looked for only afterwards, differ from those used by up to tenfold and lie nearer to ours, so these figures may overstate our errors up to twofold.", "doubts": ["Some of these results are doubtful; see the notes after them."], "with_the_phonons'_scattering": "Its phonons weren't calculated, so its stability is unchecked too.", "Hall_coefficient_at_295_K_for_assumed_scattering_1e-10_m3_C": {"r²SCAN": {"equal_mean_free_paths": {"field along a": 1.96, "field along b": 2.23, "field along c": 4.33, "mean": 2.84}, "equal_relaxation_times": {"field along a": 3.8, "field along b": 1.92, "field along c": 3.96, "mean": 3.23}}, "PBEsol": {"equal_mean_free_paths": {"field along a": 1.59, "field along b": 2.0, "field along c": 4.48, "mean": 2.69}, "equal_relaxation_times": {"field along a": 3.93, "field along b": 1.28, "field along c": 4.35, "mean": 3.19}}, "LAK": {"equal_mean_free_paths": {"field along a": 2.42, "field along b": 2.36, "field along c": 4.33, "mean": 3.04}, "equal_relaxation_times": {"field along a": 3.78, "field along b": 2.27, "field along c": 3.74, "mean": 3.26}}, "HSE06": {"equal_mean_free_paths": {"field along a": 2.11, "field along b": 2.08, "field along c": 4.5, "mean": 2.9}, "equal_relaxation_times": {"field along a": 3.84, "field along b": 1.75, "field along c": 3.98, "mean": 3.19}}, "r²SCAN with spin–orbit coupling": {"equal_mean_free_paths": {"field along a": 1.9, "field along b": 1.81, "field along c": 4.39, "mean": 2.7}, "equal_relaxation_times": {"field along a": 3.99, "field along b": 1.87, "field along c": 3.73, "mean": 3.2}}}, "its_mean_for_equal_paths": {"sign": "All 5 methods with a value have it positive, though they share that assumption.", "range_across_methods_1e-10_m3_C": 0.35, "as_percent_of_their_mean_size": 12.0}, "from_that_mean": {"r²SCAN": {"sign": "as of holes", "Hall_density_1e22_per_cm3": 2.2, "Hall_density_per_atom": 0.442, "Hall_mobility_for_each_nm_of_path_cm2_V_s": 1.49}, "PBEsol": {"sign": "as of holes", "Hall_density_1e22_per_cm3": 2.32, "Hall_density_per_atom": 0.467, "Hall_mobility_for_each_nm_of_path_cm2_V_s": 1.41}, "LAK": {"sign": "as of holes", "Hall_density_1e22_per_cm3": 2.05, "Hall_density_per_atom": 0.414, "Hall_mobility_for_each_nm_of_path_cm2_V_s": 1.59}, "HSE06": {"sign": "as of holes", "Hall_density_1e22_per_cm3": 2.15, "Hall_density_per_atom": 0.434, "Hall_mobility_for_each_nm_of_path_cm2_V_s": 1.51}, "r²SCAN with spin–orbit coupling": {"sign": "as of holes", "Hall_density_1e22_per_cm3": 2.31, "Hall_density_per_atom": 0.465, "Hall_mobility_for_each_nm_of_path_cm2_V_s": 1.41}}, "by_band_in_r²SCAN_for_equal_paths": {"about": "The bands near the Fermi level, upwards in energy, but for those with next to no part. Two that a screw axis sticks together on a face of the zone count as one.", "bands": [{"percent_of_the_conductivity": 6.9, "part_of_the_mean_Hall_coefficient_1e-10_m3_C": 2.02}, {"percent_of_the_conductivity": 46.4, "part_of_the_mean_Hall_coefficient_1e-10_m3_C": 1.71}, {"percent_of_the_conductivity": 46.7, "part_of_the_mean_Hall_coefficient_1e-10_m3_C": -0.888}]}, "magnetoresistance": {"about": "The rise of the resistivity in a field, in % and to no finer than 0.001, for equal paths. It depends only on the field times the path. A mean is over fields and currents along x, y and z. These values have no lab check.", "transverse_mean": {"r²SCAN": {"100 T nm": 0.7, "1000 T nm": 28.0}, "PBEsol": {"100 T nm": 0.7, "1000 T nm": 28.0}, "LAK": {"100 T nm": 0.7, "1000 T nm": 27.0}, "HSE06": {"100 T nm": 0.69, "1000 T nm": 27.0}, "r²SCAN with spin–orbit coupling": {"100 T nm": 0.85, "1000 T nm": 28.0}}, "longitudinal_mean": {"r²SCAN": {"100 T nm": 0.44, "1000 T nm": 16.0}, "PBEsol": {"100 T nm": 0.41, "1000 T nm": 15.0}, "LAK": {"100 T nm": 0.46, "1000 T nm": 16.0}, "HSE06": {"100 T nm": 0.44, "1000 T nm": 15.0}, "r²SCAN with spin–orbit coupling": {"100 T nm": 0.43, "1000 T nm": 16.0}}, "in_r²SCAN_at_100_T_nm": {"field along x": {"current along x": 0.12, "current along y": 0.61, "current along z": 0.66}, "field along y": {"current along x": 0.48, "current along y": 0.86, "current along z": 1.0}, "field along z": {"current along x": 0.28, "current along y": 1.2, "current along z": 0.35}}}, "Fermi_surface": {"r²SCAN": {"rho_lambda_1e-16_ohm_m2": {"along a": 12.9, "along b": 37.1, "along c": 18.9, "mean": 19.0}, "mean_speed_1e5_m_s": 8.44, "ballistic_conductance_1e15_S_m2": {"(001)": 0.386, "(100)": 0.507, "(010)": 0.278, "(110)": 0.449, "(101)": 0.485, "(011)": 0.341, "(111)": 0.44}}, "PBEsol": {"rho_lambda_1e-16_ohm_m2": {"along a": 13.0, "along b": 34.9, "along c": 19.2, "mean": 19.0}, "mean_speed_1e5_m_s": 8.01, "ballistic_conductance_1e15_S_m2": {"(001)": 0.385, "(100)": 0.504, "(010)": 0.291, "(110)": 0.448, "(101)": 0.481, "(011)": 0.339, "(111)": 0.437}}, "LAK": {"rho_lambda_1e-16_ohm_m2": {"along a": 12.8, "along b": 38.1, "along c": 18.8, "mean": 19.1}, "mean_speed_1e5_m_s": 8.54, "ballistic_conductance_1e15_S_m2": {"(001)": 0.386, "(100)": 0.507, "(010)": 0.271, "(110)": 0.448, "(101)": 0.485, "(011)": 0.341, "(111)": 0.44}}, "HSE06": {"rho_lambda_1e-16_ohm_m2": {"along a": 13.2, "along b": 36.6, "along c": 18.9, "mean": 19.2}, "mean_speed_1e5_m_s": 9.43, "ballistic_conductance_1e15_S_m2": {"(001)": 0.386, "(100)": 0.498, "(010)": 0.279, "(110)": 0.442, "(101)": 0.477, "(011)": 0.34, "(111)": 0.433}}, "r²SCAN with spin–orbit coupling": {"rho_lambda_1e-16_ohm_m2": {"along a": 12.6, "along b": 39.3, "along c": 19.1, "mean": 19.1}, "mean_speed_1e5_m_s": 8.23, "ballistic_conductance_1e15_S_m2": {"(001)": 0.383, "(100)": 0.511, "(010)": 0.268, "(110)": 0.452, "(101)": 0.488, "(011)": 0.334, "(111)": 0.443}}}, "at_0_K": {"Hall_coefficient_1e-10_m3_C": {"r²SCAN": {"equal_mean_free_paths": {"field along a": 1.89, "field along b": 2.25, "field along c": 4.32, "mean": 2.82}, "equal_relaxation_times": {"field along a": 3.78, "field along b": 1.94, "field along c": 3.97, "mean": 3.23}}}, "largest_change_of_a_component_with_finer_meshes_and_sheets_in_r²SCAN": {"equal_mean_free_paths": {"1e-10_m3_C": 0.007, "percent_of_the_largest_component": 0.2}, "equal_relaxation_times": {"1e-10_m3_C": 0.004, "percent_of_the_largest_component": 0.1}}}, "copper_calculated_likewise": {"Hall_coefficient_at_295_K_1e-10_m3_C": {"with_the_phonons'_scattering": {"r²SCAN": -0.399, "PBEsol": -0.389, "RPBE": -0.477}, "equal_mean_free_paths": {"r²SCAN": -0.357, "PBEsol": -0.358, "LAK": -0.35, "HSE06": -0.375}, "equal_relaxation_times": {"r²SCAN": -0.452, "PBEsol": -0.453, "LAK": -0.444, "HSE06": -0.472}}, "transverse_magnetoresistance_at_100_T_nm_percent": {"r²SCAN": 0.027, "PBEsol": 0.027, "LAK": 0.027, "HSE06": 0.028}}, "structure_in_r²SCAN": {"conventional_cell": {"lengths_A": [4.4238, 7.2348, 7.5461], "angles_deg": [90.0, 90.0, 90.0]}, "primitive_vectors_A": [[-2.2119, 3.6174, 3.773], [2.2119, -3.6174, 3.773], [2.2119, 3.6174, -3.773]], "fractional_sites": [["Na", 0.0, 0.0, 0.0], ["Na", 0.6224, 0.1224, 0.5], ["Au", 0.6109, 0.4053, 0.2057], ["Au", 0.1996, 0.4053, 0.7943], ["Ge", 0.0523, 0.7285, 0.3238], ["Ge", 0.4047, 0.7285, 0.6762]]}, "notes_on_the_results": {"doubts": ["In r²SCAN its ρλ differs 2.9-fold between directions, so a polycrystal's Hall coefficient can lie far from this mean."]}, "run_times": ["relaxation of the crystal in our DFT code, with no result as it ran out of memory: 1,437 s on 32 vCPUs (Intel Xeon).", "r²SCAN relaxation of the crystal, with a search for lower electronic states, in our DFT code (6 atoms): 76 s on one H100.", "r²SCAN Fermi sheets at 295 K, with their orbits in a magnetic field, in our DFT code (6 atoms): 118 s on 16 vCPUs (AMD EPYC).", "r²SCAN Fermi sheets at 0 K, with their orbits in a magnetic field, in our DFT code, 2 runs (6 atoms): 76 to 90 s each on 16 vCPUs (AMD EPYC, Intel Xeon).", "PBEsol Fermi sheets at 295 K, with their orbits in a magnetic field, in our DFT code (6 atoms): 47 s on 16 vCPUs (AMD EPYC).", "LAK Fermi sheets at 295 K, with their orbits in a magnetic field, in our DFT code (6 atoms): 106 s on 16 vCPUs (Intel Xeon).", "HSE06 Fermi sheets at 295 K, with their orbits in a magnetic field, in our DFT code (6 atoms): 140 s on 16 vCPUs (AMD EPYC).", "r²SCAN with spin–orbit coupling Fermi sheets at 295 K, with their orbits in a magnetic field, in our DFT code (6 atoms): 264 s on 16 vCPUs (AMD EPYC)."]}